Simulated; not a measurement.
{"material": "amorphous ErYO₃ on GaN", "family": "amorphous insulators on GaN and silicon carbide", "design": {"channel": "GaN", "host": "Y", "guest": "Er", "share": 0.5, "nitrogen": 0}, "what": "one cell of amorphous ErYO₃", "formula": "Er20Y20O60", "method": "Quenched from the melt with the learned potential PET-MAD, which also gave the vibrations, and relaxed with its cell in r²SCAN (our DFT code). The gap with vibrations is from one snapshot, so its difference from the gap at rest is noisy. A gap is at Γ. It passes over one filled level for every 20 anions, and up to as many empty ones that are spread over fewer than ten atoms. The optical permittivity is from r²SCAN in VASP.", "check_against_measurements": {"summary": "Barriers for holes were compared with 18 photoemission values from three groups, mostly of simple oxides on GaN. A change of insulator within one group's values was 0.63 eV off, against 1.03 eV for predicting no change, but among the metal oxides alone it was hardly better than predicting no change. Barriers for electrons failed the same check (1.6 eV off, no better than no change), and oxynitrides, the interface's own dipole and the other properties are unchecked.", "properties": {"barrier for holes": {"bar": "missed, with an error in a change of 0.63 eV, where 0.5 was allowed and predicting no change gives 1.03", "least_change_taken_as_resolved": "0.65 eV"}}, "failed": {"barrier for electrons": "an error in a change of 1.63 eV, against a bar of 0.50 and 1.60 for predicting no change"}}, "known_limit": "Against 12 measured cases on GaN and SiC, ten of this method's conduction edges were within about 0.8 eV, as often high as low. MgO's was about 3 eV too low, and that of an oxide of Al and Ti 1.5 eV too high. So a change in the barrier for electrons between insulators was no better than predicting none. Where our DFT code holds a lanthanide's 4f shell in the core, it uses pslibrary's PAW files with an added f projector. That projector was set by agreement with VASP, so a repeat in VASP isn't wholly independent.", "caveats": ["The learned potential treated Er as Y. DFT has Er with its 4f shell in the core, so the edges leave out any 4f levels.", "By our own rule, a cell is partly crystallised if its cations' strongest Bragg peak is over half a perfect crystal's. Glassy ones have 0.15 to 0.4 of it, and some lie between.", "The hybrid's gaps of these glasses can miss those of real films by about 2 eV either way. Silica's is 9.9 eV against a measured 8.9 (Afanas'ev and Stesmans, 2000), and MgO's barriers on GaN are 2.3 eV for holes and 0.1 for electrons, against a measured 1.2 and 2.8 (Supardan and colleagues, 2019)."], "quench_ps": 13.8, "partly_crystallised": true, "density_g_cm3": 6.779, "optical_permittivity_zz": 3.718, "gap_ev": {"r2scan": 3.41, "hse06": 4.394, "dielectric_dependent_pbe0": 5.286, "dielectric_dependent_pbe0_with_vibrations": 4.88}, "cations": {"Er": {"anions_around": 6.05, "median_bond_angstrom": 2.261}, "Y": {"anions_around": 5.9, "median_bond_angstrom": 2.283}}, "largest_force_left_ev_angstrom": 0.051, "structure_from_learned_potential": {"lattice_angstrom": [[11.449, 0.0, 0.0], [0.0, 11.449, 0.0], [0.0, 0.0, 11.449]], "sites_fractional": [["Y", 0.2017, 0.7884, 0.6251], ["Y", 0.2686, 0.8043, 0.348], ["O", 0.627, 0.4047, 0.2948], ["Er", 0.7761, 0.0407, 0.3842], ["Er", 0.9833, 0.3334, 0.2244], ["O", 0.8276, 0.4169, 0.6841], ["Y", 0.9865, 0.5255, 0.7354], ["Er", 0.7078, 0.2643, 0.1833], ["O", 0.2268, 0.6667, 0.0162], ["O", 0.8448, 0.1655, 0.7342], ["Y", 0.2958, 0.556, 0.8608], ["O", 0.0608, 0.6534, 0.5962], ["Y", 0.9779, 0.7801, 0.2622], ["Er", 0.1844, 0.0507, 0.0943], ["O", 0.8248, 0.4242, 0.1521], ["O", 0.8861, 0.4196, 0.394], ["O", 0.4093, 0.43, 0.4226], ["Y", 0.3591, 0.0445, 0.538], ["O", 0.3467, 0.4564, 0.6934], ["O", 0.3161, 0.9439, 0.7038], ["Er", 0.876, 0.2854, 0.5587], ["Er", 0.576, 0.2946, 0.4521], ["Y", 0.6953, 0.0194, 0.6635], ["O", 0.9824, 0.6827, 0.9049], ["O", 0.7487, 0.8959, 0.5193], ["O", 0.8746, 0.1746, 0.263], ["O", 0.1956, 0.1927, 0.4759], ["O", 0.5979, 0.6311, 0.4071], ["Er", 0.3113, 0.0893, 0.8261], ["O", 0.5571, 0.6853, 0.6555], ["Y", 0.3893, 0.785, 0.0564], ["O", 0.6395, 0.4117, 0.8523], ["Er", 0.6929, 0.8161, 0.1641], ["O", 0.0633, 0.8683, 0.7286], ["Er", 0.7654, 0.55, 0.3074], ["Er", 0.5705, 0.8195, 0.4648], ["Y", 0.9932, 0.0461, 0.7138], ["Y", 0.8224, 0.7938, 0.8698], ["O", 0.3595, 0.6866, 0.2217], ["Er", 0.6907, 0.5471, 0.7131], ["O", 0.0328, 0.9537, 0.9914], ["O", 0.6072, 0.6309, 0.1524], ["Y", 0.5797, 0.5513, 0.9817], ["Y", 0.0912, 0.3067, 0.941], ["Er", 0.3987, 0.2735, 0.0557], ["Y", 0.4675, 0.8231, 0.7536], ["O", 0.6438, 0.1567, 0.321], ["O", 0.5239, 0.9505, 0.5967], ["O", 0.3622, 0.2002, 0.675], ["O", 0.1321, 0.9293, 0.2484], ["O", 0.6052, 0.9356, 0.8216], ["O", 0.0693, 0.4501, 0.0831], ["O", 0.2856, 0.931, 0.9744], ["O", 0.1256, 0.6636, 0.3081], ["O", 0.8968, 0.6823, 0.4093], ["O", 0.4705, 0.6878, 0.9164], ["O", 0.636, 0.9157, 0.3127], ["Y", 0.0902, 0.0593, 0.3981], ["Er", 0.788, 0.2953, 0.8535], ["O", 0.1355, 0.4111, 0.3179], ["O", 0.2771, 0.7236, 0.7813], ["Y", 0.4805, 0.3321, 0.7665], ["O", 0.4348, 0.1769, 0.4173], ["O", 0.8372, 0.6671, 0.7019], ["O", 0.7115, 0.181, 0.5387], ["O", 0.4079, 0.9261, 0.3805], ["Y", 0.1313, 0.809, 0.9055], ["Y", 0.9009, 0.7879, 0.5848], ["O", 0.3114, 0.1517, 0.2056], ["O", 0.2483, 0.1976, 0.9735], ["O", 0.4218, 0.4285, 0.9355], ["O", 0.481, 0.1706, 0.8853], ["O", 0.8523, 0.6784, 0.1669], ["O", 0.7384, 0.6235, 0.9132], ["O", 0.8433, 0.9197, 0.7311], ["O", 0.3558, 0.4191, 0.1824], ["O", 0.7651, 0.9137, 0.0175], ["O", 0.0409, 0.1885, 0.0957], ["Er", 0.4412, 0.5573, 0.5607], ["Er", 0.4923, 0.0549, 0.2636], ["O", 0.1825, 0.9282, 0.4891], ["O", 0.5763, 0.4174, 0.6131], ["O", 0.5482, 0.1793, 0.1151], ["O", 0.9271, 0.4054, 0.8975], ["Er", 0.2966, 0.2959, 0.3406], ["O", 0.8658, 0.9304, 0.2466], ["Er", 0.9036, 0.5504, 0.0246], ["Er", 0.4843, 0.5425, 0.2775], ["Y", 0.2081, 0.5481, 0.175], ["Er", 0.0395, 0.5364, 0.4417], ["O", 0.5247, 0.9177, 0.1011], ["O", 0.7665, 0.1711, 0.0078], ["O", 0.949, 0.0814, 0.5208], ["O", 0.1243, 0.1804, 0.7704], ["Er", 0.2029, 0.3156, 0.6522], ["O", 0.3391, 0.7125, 0.5031], ["O", 0.0449, 0.4006, 0.5869], ["Y", 0.6077, 0.0448, 0.9777], ["Y", 0.8966, 0.047, 0.091], ["O", 0.1487, 0.4399, 0.8147]]}, "structure_after_r2scan": {"lattice_angstrom": [[11.849, -0.038, 0.022], [-0.038, 10.705, -0.022], [0.022, -0.022, 11.747]], "sites_fractional": [["Y", 0.2025, 0.7913, 0.6532], ["Y", 0.2668, 0.7982, 0.3689], ["O", 0.6402, 0.4202, 0.2928], ["Er", 0.7733, 0.0538, 0.3716], ["Er", 0.9849, 0.3261, 0.2278], ["O", 0.8262, 0.415, 0.6867], ["Y", 0.9978, 0.5488, 0.7422], ["Er", 0.7054, 0.2738, 0.1746], ["O", 0.2268, 0.6542, 0.0259], ["O", 0.8566, 0.1657, 0.7296], ["Y", 0.2809, 0.5489, 0.8656], ["O", 0.0495, 0.682, 0.5859], ["Y", 0.9877, 0.7934, 0.2412], ["Er", 0.1803, 0.0436, 0.1182], ["O", 0.8379, 0.423, 0.1585], ["O", 0.9055, 0.4122, 0.3951], ["O", 0.4306, 0.4456, 0.4094], ["Y", 0.3776, 0.0435, 0.5534], ["O", 0.3419, 0.451, 0.6997], ["O", 0.3513, 0.9081, 0.7184], ["Er", 0.8885, 0.2957, 0.5579], ["Er", 0.5864, 0.3025, 0.4438], ["Y", 0.7217, 0.031, 0.6503], ["O", 0.9484, 0.6874, 0.907], ["O", 0.7516, 0.9043, 0.5055], ["O", 0.8555, 0.1787, 0.2431], ["O", 0.2218, 0.2145, 0.4907], ["O", 0.6359, 0.6752, 0.334], ["Er", 0.2806, 0.0577, 0.8361], ["O", 0.5582, 0.6828, 0.6048], ["Y", 0.3895, 0.7791, 0.0611], ["O", 0.6379, 0.4077, 0.8396], ["Er", 0.683, 0.8068, 0.1724], ["O", 0.1254, 0.9275, 0.7894], ["Er", 0.7883, 0.552, 0.3036], ["Er", 0.5828, 0.829, 0.4546], ["Y", 0.0056, 0.0496, 0.7012], ["Y", 0.7973, 0.802, 0.8519], ["O", 0.357, 0.6891, 0.2332], ["Er", 0.6849, 0.5395, 0.6931], ["O", 0.03, 0.9043, 0.075], ["O", 0.5643, 0.6481, 0.1049], ["Y", 0.5557, 0.5585, 0.944], ["Y", 0.0846, 0.2924, 0.9435], ["Er", 0.3921, 0.2596, 0.0542], ["Y", 0.516, 0.8208, 0.7453], ["O", 0.6406, 0.1703, 0.3138], ["O", 0.5468, 0.9641, 0.5982], ["O", 0.3445, 0.1823, 0.6949], ["O", 0.1409, 0.9374, 0.2829], ["O", 0.6496, 0.9463, 0.8113], ["O", 0.0686, 0.4476, 0.0922], ["O", 0.268, 0.9219, 0.9967], ["O", 0.1258, 0.6641, 0.3052], ["O", 0.9092, 0.675, 0.3951], ["O", 0.4278, 0.6935, 0.8876], ["O", 0.6358, 0.9326, 0.3067], ["Y", 0.1156, 0.0746, 0.4199], ["Er", 0.7919, 0.2996, 0.8452], ["O", 0.1435, 0.3962, 0.3183], ["O", 0.1593, 0.6701, 0.7911], ["Y", 0.4712, 0.311, 0.7708], ["O", 0.4455, 0.1796, 0.4225], ["O", 0.8321, 0.6614, 0.6898], ["O", 0.7287, 0.1926, 0.5231], ["O", 0.4187, 0.9149, 0.3948], ["Y", 0.1149, 0.7976, 0.9344], ["Y", 0.8877, 0.7766, 0.5593], ["O", 0.3162, 0.1453, 0.2146], ["O", 0.2375, 0.1843, 0.9849], ["O", 0.4161, 0.4155, 0.9296], ["O", 0.4616, 0.1461, 0.8945], ["O", 0.8444, 0.6766, 0.1629], ["O", 0.6535, 0.6753, 0.8329], ["O", 0.8725, 0.9108, 0.7107], ["O", 0.3665, 0.4154, 0.1824], ["O", 0.7572, 0.9051, 0.0219], ["O", 0.0376, 0.175, 0.1035], ["Er", 0.4258, 0.546, 0.564], ["Er", 0.4949, 0.0567, 0.2654], ["O", 0.1983, 0.9424, 0.5211], ["O", 0.5618, 0.4039, 0.6121], ["O", 0.5471, 0.1861, 0.1141], ["O", 0.9249, 0.4078, 0.9035], ["Er", 0.313, 0.3002, 0.3441], ["O", 0.858, 0.9275, 0.2519], ["Er", 0.922, 0.5449, 0.0371], ["Er", 0.4992, 0.5517, 0.2602], ["Y", 0.2149, 0.541, 0.1845], ["Er", 0.0495, 0.541, 0.4419], ["O", 0.5217, 0.9187, 0.1035], ["O", 0.7615, 0.1783, 0.0014], ["O", 0.9653, 0.1003, 0.5174], ["O", 0.1209, 0.1809, 0.7801], ["Er", 0.1998, 0.3152, 0.6642], ["O", 0.3013, 0.6856, 0.5213], ["O", 0.05, 0.4115, 0.5941], ["Y", 0.6075, 0.0466, 0.9789], ["Y", 0.8868, 0.0406, 0.0978], ["O", 0.1437, 0.425, 0.8216]]}, "run_times": ["r²SCAN and HSE06 on the channel's crystal in our DFT code (4 atoms): 11 s on 16 vCPUs (Intel Xeon).", "melt, quench and vibrations of the glass with PET-MAD, 6 runs (100 atoms): 722 to 1,623 s each on 4 vCPUs (Intel Xeon).", "r²SCAN relaxation of the glass in our DFT code, 6 runs (100 atoms): 269 to 690 s each on 16 vCPUs (Intel Xeon).", "levels of the glass in our DFT code, once with HSE06 and twice with dielectric-dependent PBE0, 6 runs (100 atoms): 216 to 736 s each on 16 vCPUs (AMD EPYC, Intel Xeon).", "melt and quench of the insulator on the channel with PET-MAD, 10 runs (282 atoms): 687 to 2,097 s each on 16 vCPUs (AMD EPYC, Intel Xeon).", "r²SCAN relaxation of the stack in our DFT code, 10 runs (372 atoms): 693 to 1,261 s each on 16 vCPUs (Intel Xeon)."]}